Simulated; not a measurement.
{"reaction": "Te(OtBu)2 → Te(OH)(OtBu) + Me2C=CH2", "what": "Loss of an alkene from OtBu in bis(tert-butoxo)tellurium, in the gas", "ligands": {"OtBu": "tert-butoxo", "OH": "hydroxo"}, "about": "Each species is calculated as one uncharged molecule in vacuum, in its lowest form found, whatever its form in a real solid, liquid or vapour. Molecules are chosen to fill series, and some have never been made.", "series": ["Loss of an alkene from OtBu in M(OtBu)2, in the gas", "Loss of an alkene from X in TeX2, in the gas"], "method": {"program": "The DFT code, in Gaussian basis sets, with all electrons and scalar relativity (X2C).", "structures": "Shapes, conformers and spins were searched with the learned potential OrbMol-v2. The lowest few of each spin were then relaxed in PBE0-D3(BJ), which also gave the harmonic vibrations. That used x2c-TZVPPall on C and H, and the energies' basis on other atoms.", "energies": "Single points on those structures, each with a search for lower electronic states, in x2c-TZVPPall (quadruple zeta from K on) with added diffuse functions, and with no counterpoise correction. Open shells are unrestricted, and so is a singlet where that lowers it. Each species has the spin that is lowest in ωB97M-V, which is the main method. ωB97M(2) is a double hybrid.", "CCSD(T)": "On restricted Hartree–Fock orbitals, in x2c-TZVPPall, plus MP2's change on going to x2c-QZVPPall with added diffuse functions. Hf to Hg instead have cc-pwCVTZ-PP and cc-pwCVQZ-PP, with core potentials. The valence is correlated, with any shells just under it, and the rest is frozen. It isn't extrapolated to a complete basis.", "thermal_terms": "An ideal gas at 1 bar, of rigid rotors with PBE0-D3(BJ)'s unscaled harmonic vibrations. The entropy of modes under about 100 cm⁻¹ is damped by Grimme's formula. Only one conformer counts, so entropies and free energies of floppy molecules are rough. All the methods share these terms, and the spin–orbit shift.", "charges_and_bond_orders": "Intrinsic charges and spin populations come from the DFT code's own form of intrinsic atomic orbitals, and bond orders are Wiberg–Mayer indices in similar orbitals.", "spin_orbit_coupling": "Its shift is that of self-consistent two-component PBE0, in a triple-zeta basis with spin–orbit core potentials on heavy atoms. A light degenerate radical has its first-order lowering instead, and a free F, Cl or Br atom has its hydride's shift plus that lowering (an atom's from the DFT code's built-in PBE atom)."}, "check_against_measurements": "This kind of step is unchecked, as the check had no such case. On 16 measured enthalpies of reductive elimination (of H2, CH4, SiH4 or a halogen, mostly from groups 13 and 14), ωB97M-V is off by a mean of 11 kJ/mol (3.7%), and passes the marks that were set beforehand.", "check_of_the_search": "Of 139 random reactions that were searched again, with 2.5 times the effort and other random starts, 0 of 263 species and 2 of 32 saddles came out over 4 kJ/mol lower. The largest fall in a barrier was 41 kJ/mol (13%). The reaction enthalpies moved by a mean of 0.1 kJ/mol (0.04%). That leaves out 1 whose repeat hadn't ended.", "products_less_reactants": {"enthalpy_at_298_K_kJ_per_mol": {"ωB97M-V": 69.4, "PBE0-D3(BJ)": 73.4, "r²SCAN-D4": 71.2, "ωB97M(2)": 73.7, "CCSD(T)": 70.9}, "agreement": "The 5 values agree on its sign. They span 4 kJ/mol, or 6% of ωB97M-V's.", "its_parts_kJ_per_mol": {"ωB97M-V electronic energy": 77.5, "spin–orbit shift": -0.1, "PBE0-D3(BJ) zero-point energy": -9.9, "heating to 298 K": 1.9}, "PBE0-D3(BJ)_entropy_at_298_K_J_per_mol_K": 196, "ωB97M-V_Gibbs_energy_at_1_bar_kJ_per_mol": {"298 K": 11, "500 K": -31, "700 K": -72}, "D3(BJ)_dispersion's_part_of_PBE0's_value_kJ_per_mol": 18.2}, "barrier": {"path": "One step, in the reactant's spin, in which a hydrogen moves from the alkyl group's second carbon to the ligand's donor atom, whose bond to that group breaks. No other mechanism was searched, and one may be faster.", "search": "It's the lowest found in 40 tries with the learned potential OrbMol-v2, refined in PBE0-D3(BJ). It was followed downhill to both sides in PBE0-D3(BJ) too.", "check_against_measurements": "This kind of step is unchecked, as the check had no such case. A check on 9 measured activation energies (of β-hydride elimination from alkyls of B, Al and Ga, and of the decay of SiH4, Si2H6 and GeH4) missed its marks, as only 5 gave a saddle in PBE0. With ωB97M-V added for such saddles, 9 of the same cases give one, and ωB97M-V is off by a mean of 10 kJ/mol (6.3%), and most on Si2H6, whose saddle lies under its products. Its changes between like molecules are 83% off, and too few are clear for a verdict.", "from_the_separate_reactants_to_the_saddle_without_tunnelling": {"enthalpy_at_298_K_kJ_per_mol": {"ωB97M-V": 224.9, "PBE0-D3(BJ)": 208.0, "r²SCAN-D4": 186.6, "ωB97M(2)": 223.8, "CCSD(T)": 225.9}, "agreement": "The 5 values agree on its sign. They span 39 kJ/mol, or 17% of ωB97M-V's.", "its_parts_kJ_per_mol": {"ωB97M-V electronic energy": 243.6, "spin–orbit shift": 0.7, "PBE0-D3(BJ) zero-point energy": -21.0, "heating to 298 K": 1.6}, "PBE0-D3(BJ)_entropy_at_298_K_J_per_mol_K": 21, "ωB97M-V_Gibbs_energy_at_1_bar_kJ_per_mol": {"298 K": 219, "500 K": 215, "700 K": 212}, "D3(BJ)_dispersion's_part_of_PBE0's_value_kJ_per_mol": -0.1}, "saddle_in_PBE0-D3(BJ)": {"imaginary_wavenumber_cm⁻¹": 1309, "breaking": [{"bond": "C–H", "length_Å": 1.277, "order": 0.5}, {"bond": "O–C", "length_Å": 2.196, "order": 0.28}], "forming": [{"bond": "O–H", "length_Å": 1.36, "order": 0.31}], "moving_hydrogen's_intrinsic_charge_e": 0.31, "centre's_intrinsic_charge_e": 0.82, "atoms_Å": "Te 0.000 0.000 0.000; C -0.324 1.166 3.148; C 0.608 -0.014 2.921; C 2.039 0.461 2.725; C 0.528 -0.986 4.088; O 0.183 -0.790 1.791; H -0.021 1.729 4.034; H -1.349 0.820 3.291; H -0.306 1.843 2.292; H 2.698 -0.391 2.548; H 2.103 1.137 1.869; H 2.395 0.998 3.607; H 0.843 -0.502 5.015; H 1.173 -1.847 3.906; H -0.495 -1.343 4.212; C -3.936 0.778 1.308; C -3.744 -0.433 0.614; C -4.261 -0.605 -0.764; C -3.205 -1.628 1.300; O -1.825 0.498 0.095; H -3.889 0.748 2.392; H -4.627 1.500 0.884; H -2.762 1.068 0.899; H -5.246 -1.086 -0.704; H -3.612 -1.250 -1.356; H -4.383 0.352 -1.268; H -4.042 -2.296 1.541; H -2.518 -2.178 0.656; H -2.690 -1.369 2.223"}}, "rates": {"method": "Transition-state theory for this one path, with no tunnelling or recrossing. It's capped where the step or its reverse would outrun the collisions of hard spheres 5 Å across. It's the forward rate alone, in the high-pressure limit, so a small molecule at a reactor's pressure can be far slower, and a surface far faster. The rates aren't checked against measurements, and an error of 10 kJ/mol changes one 8-fold at 300 °C. The methods share their entropies, whose error can be tenfold too, and isn't in the spread.", "200 °C": {"log10_of_the_rate_per_s": {"ωB97M-V": -10.8, "PBE0-D3(BJ)": -9.0, "r²SCAN-D4": -6.6, "ωB97M(2)": -10.7, "CCSD(T)": -10.9}, "spread_across_methods_in_powers_of_ten": 4.3, "in_ωB97M-V": {"set_by": "the saddle", "ΔH_kJ_per_mol": 225, "log10_of_the_prefactor_of_exp(−ΔH/RT)_per_s": 14.1}}, "300 °C": {"log10_of_the_rate_per_s": {"ωB97M-V": -6.4, "PBE0-D3(BJ)": -4.9, "r²SCAN-D4": -2.9, "ωB97M(2)": -6.3, "CCSD(T)": -6.5}, "spread_across_methods_in_powers_of_ten": 3.6, "in_ωB97M-V": {"set_by": "the saddle", "ΔH_kJ_per_mol": 226, "log10_of_the_prefactor_of_exp(−ΔH/RT)_per_s": 14.1}}, "400 °C": {"log10_of_the_rate_per_s": {"ωB97M-V": -3.4, "PBE0-D3(BJ)": -2.0, "r²SCAN-D4": -0.4, "ωB97M(2)": -3.3, "CCSD(T)": -3.4}, "spread_across_methods_in_powers_of_ten": 3.0, "in_ωB97M-V": {"set_by": "the saddle", "ΔH_kJ_per_mol": 226, "log10_of_the_prefactor_of_exp(−ΔH/RT)_per_s": 14.2}}}, "species": [{"species": "Te(OtBu)2", "name": "bis(tert-butoxo)tellurium", "formula": "C8H18O2Te", "spin": "singlet", "starts_relaxed": {"by the learned potential": 32, "by DFT, until clearly higher": 1}, "in_PBE0-D3(BJ)": {"bonds_to_the_centre": [{"ligand": "OtBu", "count": 2, "distances_Å": {"Te–O": 1.945}, "bond_order": 0.82, "relaxed_force_constant_N_per_m": 317, "ligand's_intrinsic_charge_e": -0.41}], "angles_degrees": {"O–Te–O": [99]}, "centre's_charge_e": {"intrinsic": 0.82, "Bader": 1.11}, "dipole_moment_D": 0.25, "highest_filled_level_eV": -5.79, "orbital_gap_eV": 4.68, "zero_point_energy_kJ_per_mol": 659.0, "entropy_at_298_K_J_per_mol_K": 501, "strongest_harmonic_infrared_bands_[cm⁻¹,km/mol]": [[911, 141], [1201, 186], [1389, 101], [3124, 72], [3140, 138]], "atoms_Å": "Te 0.000 0.000 0.000; C 0.269 1.263 3.109; C 1.112 0.048 2.759; C 2.498 0.464 2.297; C 1.202 -0.902 3.941; O 0.468 -0.741 1.736; H 0.734 1.823 3.923; H -0.731 0.958 3.420; H 0.170 1.930 2.250; H 3.089 -0.415 2.033; H 2.432 1.119 1.426; H 3.020 1.007 3.087; H 1.686 -0.412 4.788; H 1.778 -1.788 3.672; H 0.204 -1.219 4.246; C -3.987 0.998 0.948; C -2.940 0.015 0.450; C -3.259 -0.436 -0.965; C -2.832 -1.174 1.388; O -1.719 0.785 0.460; H -4.970 0.526 0.978; H -4.035 1.866 0.290; H -3.734 1.341 1.952; H -4.213 -0.965 -0.996; H -2.487 -1.115 -1.335; H -3.319 0.426 -1.633; H -3.778 -1.718 1.420; H -2.054 -1.865 1.054; H -2.583 -0.845 2.397"}}, {"species": "Te(OH)(OtBu)", "name": "(tert-butoxo)(hydroxo)tellurium", "formula": "C4H10O2Te", "spin": "singlet", "starts_relaxed": {"by the learned potential": 32, "by DFT, until clearly higher": 2}, "in_PBE0-D3(BJ)": {"bonds_to_the_centre": [{"ligand": "OH", "count": 1, "distances_Å": {"Te–O": 1.955}, "bond_order": 0.82, "relaxed_force_constant_N_per_m": 326, "ligand's_intrinsic_charge_e": -0.43}, {"ligand": "OtBu", "count": 1, "distances_Å": {"Te–O": 1.939}, "bond_order": 0.83, "relaxed_force_constant_N_per_m": 330, "ligand's_intrinsic_charge_e": -0.41}], "angles_degrees": {"O–Te–O": [98]}, "centre's_charge_e": {"intrinsic": 0.83, "Bader": 1.11}, "dipole_moment_D": 0.67, "highest_filled_level_eV": -5.98, "orbital_gap_eV": 4.61, "zero_point_energy_kJ_per_mol": 365.9, "entropy_at_298_K_J_per_mol_K": 407, "strongest_harmonic_infrared_bands_[cm⁻¹,km/mol]": [[409, 75], [619, 89], [914, 74], [1205, 100], [3877, 102]], "atoms_Å": "Te 0.000 0.000 0.000; O -0.845 -1.702 -0.458; H -1.673 -1.773 0.023; C -0.425 0.030 -3.329; C -0.534 1.352 -2.591; C -1.631 2.216 -3.191; C 0.793 2.091 -2.595; O -0.973 1.141 -1.230; H 0.345 -0.603 -2.883; H -1.373 -0.508 -3.293; H -0.157 0.201 -4.374; H -2.586 1.690 -3.157; H -1.401 2.455 -4.230; H -1.729 3.147 -2.631; H 0.706 3.031 -2.048; H 1.107 2.312 -3.616; H 1.573 1.482 -2.129"}}, {"species": "Me2C=CH2", "name": "isobutene", "formula": "C4H8", "smiles": "C=C(C)C", "spin": "singlet"}], "run_times": ["search over shapes, conformers and spins, with the learned potential OrbMol-v2, 3 runs (12 to 29 atoms): 18 to 187 s each on 4 vCPUs (AMD EPYC, Intel Xeon).", "PBE0-D3(BJ) relaxations and vibrations, in the DFT code (29 atoms): 293 s on 16 vCPUs (AMD EPYC).", "single points in four functionals, with PBE0's charges and bond orders, in the DFT code, 2 runs (29 atoms): 261 to 307 s each on 16 vCPUs (AMD EPYC).", "PBE0-D3(BJ) relaxations and vibrations, in the DFT code (17 atoms): 224 s on 8 vCPUs (AMD EPYC).", "single points in four functionals, with PBE0's charges and bond orders, in the DFT code (17 atoms): 159 s on 8 vCPUs (AMD EPYC).", "PBE0-D3(BJ) relaxations and vibrations, in the DFT code (12 atoms): 16 s on 4 vCPUs (AMD EPYC).", "single points in four functionals, with PBE0's charges and bond orders, in the DFT code (12 atoms): 53 s on 4 vCPUs (AMD EPYC).", "PBE0 single points without and with spin–orbit coupling, in the DFT code, 2 runs (29 atoms): 26 to 49 s each on 8 vCPUs (AMD EPYC, Intel Xeon).", "CCSD(T) in a triple-zeta basis, and MP2 in a quadruple-zeta one, in the DFT code, 2 runs (29 atoms): 45 to 62 s each on one H200.", "PBE0 single points without and with spin–orbit coupling, in the DFT code, 2 runs (12 to 17 atoms): 4 to 22 s each on 4 vCPUs (AMD EPYC).", "CCSD(T) in a triple-zeta basis, and MP2 in a quadruple-zeta one, in the DFT code (17 atoms): 218 s on 16 vCPUs (AMD EPYC).", "CCSD(T) in a triple-zeta basis, and MP2 in a quadruple-zeta one, in the DFT code (12 atoms): 16 s on 8 vCPUs (AMD EPYC).", "search for the saddle point, with the learned potential OrbMol-v2 (29 atoms): 616 s on 4 vCPUs (AMD EPYC).", "PBE0-D3(BJ) saddle search and vibrations, in the DFT code (29 atoms): 711 s on 16 vCPUs (AMD EPYC)."]}